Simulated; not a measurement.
{"formula": "Cs4HgCl6", "space_group": "P4/mnc", "property": "orbital make-up of the electronic states", "method": {"name": "r²SCAN+rVV10, with Löwdin's projections of the states", "program": "our DFT code", "known_error": "In our tests on 61 crystals, our DFT code and VASP agreed within 0.05 eV on a centre and 1 point on a share nine times in ten, but another choice of orbitals often changes a share by 10 to 60% of itself, and typically moves a centre by 0.1 eV, or by 0.3 for an early metal's d and 0.7 for a metal's p."}, "notes": ["Our DFT code projects the states on free atoms' orbitals, made orthogonal by Löwdin's method, and our own script averages over energy, so counts and shares are approximate.", "A shell's centre is the mean energy of the middle 80% of its filled states, over all its element's atoms, and its marks are the means around their 10% and 90% points. Its count includes its share of the bonds, so a formally empty shell has one too.", "Energies are from the valence-band top, and states are counted down to −17 eV. A shell may have gaps between its marks, so its centre is a mean and needn't be a level. Weight in a distant band can pull a mark far out, and the centre too.", "The shares of the highest filled and the lowest empty state are means over any states that are degenerate with them. Those within 0.3 eV can differ, since a flatter band nearby can outweigh that state.", "The empty d shell of Cs isn't projected on, so the other atoms' shares take in part of that weight.", "These states are calculated without spin–orbit coupling, which would split Cs 5p and Hg 5d.", "The remaining notes are on the crystal's structure and ground state.", "The gap of a halide in r²SCAN+rVV10 is typically 25 to 35% too narrow, by our tests."], "caution": "Some of these results are doubtful; see the notes after them.", "structure": {"cell": {"a": 9.175, "c": 9.065}, "sites": [["Cs", "8g", 0.1502, 0.6502, 0.25], ["Hg", "2a", 0, 0, 0], ["Cl", "4e", 0, 0, 0.2638], ["Cl", "8h", 0.124, 0.3112, 0]], "relaxed_in": "r²SCAN+rVV10", "starting_structure": "a calculated one from the Alexandria database"}, "values": {"filled_shells": {"Cs 5p": {"electrons_per_atom": 6.0, "centre_eV": -6.05, "lower_mark_eV": -6.4, "upper_mark_eV": -5.5}, "Hg 5d": {"electrons_per_atom": 9.9, "centre_eV": -5.23, "lower_mark_eV": -6.1, "upper_mark_eV": -4.0}, "Cl 3p": {"electrons_per_atom": 5.7, "centre_eV": -0.85, "lower_mark_eV": -2.8, "upper_mark_eV": -0.2}}, "shares_within_0.3_eV_of_the_valence_band_top_percent": {"Cl 3p": 93, "Hg 5d": 4, "the rest": 3}, "shares_within_0.3_eV_of_the_conduction_band_bottom_percent": {"Cl 3p": 34, "Hg 5d": 2, "the rest": 63}, "shares_of_the_highest_filled_state_percent": {"Cl 3p": 89, "Hg 5d": 9, "the rest": 2}, "shares_of_the_lowest_empty_state_percent": {"Cl 3p": 30, "Hg 5d": 3, "the rest": 67}}, "ground_state": {"method": "r²SCAN+rVV10", "program": "our DFT code", "energy_above_hull_meV_per_atom": 14, "magnetic_order": "none"}, "notes_on_the_results": {"notes": ["The highest energy at which Cs 5p holds most of the states is −5.68 eV, and the next band begins 0.30 eV above that.", "The rest of the states lies in shells that aren't named, such as most elements' outer s, or in no orbital, as between the atoms. At the conduction-band bottom it is so large that the named shells are a poor description. Most metals' empty p shells aren't projected on, so their neighbours' counts and shares take in part of that weight.", "The remaining notes are on the crystal's structure and ground state.", "Another structure of this formula, one built by analogy with a form of Rb₄CdCl₆, in space group R-3c, lies 10 meV per atom below the crystal."]}, "run_times": {"this_property": ["Our DFT code, r²SCAN+rVV10 single point with density of states (22 atoms, 3×3×3 k-mesh, 6×6×6 k-mesh for the density of states): 42 s on 16 vCPUs (Intel Xeon)."]}}